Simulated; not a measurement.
{"formula": "Sr4MgGa2", "space_group": "R-3m", "property": "plasma frequency and Fermi velocity", "method": {"name": "r²SCAN", "program": "The DFT code and BoltzTraP2 26.3.1", "known_error": "In our tests on 28 metals, its plasma frequencies missed the measured ones by 13% in the median and were mostly too high, most of all in the magnets Fe and FeSn, at 1.7 and 2.6 times the measured."}, "notes": ["BoltzTraP2 interpolated the bands from 5538 irreducible k-points. The sums over the Fermi surface are at 300 K, without spin–orbit coupling. The plasma frequency is Drude's, unscreened. All electrons are taken to have one mean free path λ, which isn't calculated. Correlations that make electrons heavier are left out.", "These are the figures of the magnetic order that is given, and can change much with that order."], "caution": "The crystal's structure or ground state is in some doubt; see the notes after the results.", "structure": {"cell": {"a": 5.571, "c": 27.175}, "sites": [["Sr", "6c", 0, 0, 0.1282], ["Sr", "6c", 0, 0, 0.3802], ["Mg", "3a", 0, 0, 0], ["Ga", "6c", 0, 0, 0.2557]], "relaxed_in": "r²SCAN", "starting_structure": "a calculated one from the Alexandria database"}, "values": {"plasma_frequency_eV": 1.98, "rms_fermi_velocity_1e5_m_per_s": 2.79, "resistivity_times_mean_free_path_1e-16_ohm_m2": 40.3, "lowest_plasma_frequency_eV": 1.92, "highest_plasma_frequency_eV": 2.0, "resistivity_times_mean_free_path_along_best_axis_1e-16_ohm_m2": 39.1, "resistivity_times_mean_free_path_along_worst_axis_1e-16_ohm_m2": 42.9, "spin_polarisation_of_current_percent": -12}, "ground_state": {"method": "r²SCAN", "program": "dft", "energy_above_hull_meV_per_atom": 79, "magnetic_order": "ferromagnetic", "kind_of_order_is_decided_in_this_method": false}, "notes_on_the_results": {"notes": ["The plasma frequency is 2.00 eV in the ab plane and 1.92 along c, with a root mean square of 1.98.", "The resistivity times λ is 39.1 × 10⁻¹⁶ Ω m² in the ab plane and 42.9 along c, with a harmonic mean of 40.3.", "The mean plasma frequency is 1.31 eV for the majority spin and 1.48 eV for the minority spin, which add in squares. In these sums the two spins have 0.18 and 0.49 states per eV and atom, with root-mean-square velocities of 3.55 and 2.44 × 10⁵ m/s. With one relaxation time, the current's spin polarisation is 12%, in favour of the minority spin.", "The remaining notes are on the crystal's structure and ground state.", "The magnetic order is undecided, since the lowest states are too close to rank with confidence. DFT often gives a metal weak moments that the real one lacks, so this one's may not be real."]}, "run_times": {"this_property": ["r²SCAN single point with band energies, 15 runs (7 atoms, 392 k-points, spin-polarised): from 13 s (bands at 42 k-points) to 52 s (bands at 1,385 k-points) on 16 vCPUs (AMD EPYC), summing to 7.5 min.", "BoltzTraP2, band interpolation and Boltzmann transport, 5 runs (7 atoms): from 3 s (10 bands, 42 irreducible k-points) to 21 s (11 bands, 1,794 irreducible k-points) on 4 vCPUs (Intel Xeon), summing to 39 s.", "BoltzTraP2, band interpolation and Boltzmann transport (7 atoms, 11 bands, 5,538 irreducible k-points): 2.3 min on 32 vCPUs (AMD EPYC).", "Together these used 3.3 vCPU-hours."]}}